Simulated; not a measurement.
{"formula": "Zr3Au2Al4", "space_group": "C2/m", "property": "Mössbauer parameters", "of": {"nucleus": "197Au"}, "method": {"name": "r²SCAN", "program": "dft", "known_error": "Those of linear gold(I) were 11 to 38% too small, and those of square-planar gold(III) up to 1.9 mm/s off, most of all where the measured one is near zero."}, "notes": ["Spin–orbit coupling is left out, which can move the gradients at and beside Au. In our tests it moved some heavy elements' by next to nothing, and Bi's in Bi₂Se₃ by over half.", "The line was fitted to shifts from −1.47 to +2.45 mm/s, so one outside that range may be further off."], "values": {"sites": {"Au": {"isomer_shift_mm_per_s": null, "quadrupole_splitting_mm_per_s": 1.33, "Vzz_1e21_V_per_m2": 12.6, "asymmetry": 0.06, "Vzz_axis": "at 79° to its shortest bond (to Al)"}}}, "structure": {"cell": {"a": 10.016, "b": 4.429, "c": 8.336, "beta": 116.99}, "sites": [["Zr", "2a", 0, 0, 0], ["Zr", "4i", 0.3465, 0, 0.322], ["Au", "4i", 0.3691, 0, 0.7064], ["Al", "4i", 0.0736, 0, 0.4031], ["Al", "4i", 0.2745, 0, 0.9394]], "relaxed_in": "r²SCAN", "starting_structure": "a calculated one from the Alexandria database"}, "ground_state": {"method": "r²SCAN", "program": "dft", "energy_above_hull_meV_per_atom": 50, "magnetic_order": "none"}, "notes_on_the_results": {"notes": ["The parameters are for atoms at rest. Velocities are for the γ ray of 77.3 keV. The splitting has the sign of eQVzz, for the ground level's tabulated quadrupole moment Q of +547 mb (Stone, IAEA, INDC(NDS)-0833, 2021).", "At Au the isomer shift comes out as +4.34 mm/s.", "By Löwdin's projections in the DFT code, Au's d orbitals hold 9.51 electrons, and dxy + dx²−y² − (dxz + dyz)/2 − dz² is −0.06, with z along the axis of Vzz. These counts move charge from anions to cations, so they compare only between sites with like neighbours, and to about 0.03 electron. A positive imbalance makes Vzz more positive, but uneven p orbitals, which aren't counted, often outweigh it.", "The isomer shift is against a source in Pt, from the density at the nucleus by a straight line that is fitted to the measured shifts of 12 sites. It misses those by nearly a fifth of their range, so the shift isn't given as a value."]}, "run_times": {"this_property": ["r²SCAN single point with electric field gradients (9 atoms, 2,700 k-points): 31 s on 16 vCPUs (Intel Xeon).", "r²SCAN single point with electric field gradients on a coarser k-mesh as a check (9 atoms, 1,176 k-points): 45 s on 4 vCPUs (Intel Xeon).", "r²SCAN single point (9 atoms, 576 k-points): 14 s on 16 vCPUs (AMD EPYC).", "Together these used 15 vCPU-minutes."]}}